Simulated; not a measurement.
{"formula": "Ca2Sb2O2Se3", "space_group": "C2/m", "property": "Seebeck coefficient against doping and temperature", "of": {"carriers": "electrons"}, "method": {"name": "Boltzmann equation at a constant relaxation time, on HSE06's bands with spin–orbit coupling, as our own script fitted them to its levels and r²SCAN's", "program": "The DFT code and BoltzTraP2 26.3.1", "known_error": "In our tests on 16 doped crystals with gaps under 1 eV in r²SCAN, it missed 66 measured coefficients by 20 μV/K in the median, and nine in ten by under 70."}, "notes": ["Each mass is that of one parabolic band with as many electrons and the same conductivity or Seebeck coefficient. Those are of the electrons alone, and count the undoped crystal's own among them.", "While one sign of carrier conducts, the coefficient depends on how the relaxation time changes with energy, and not on its length. The second set of values has scattering in proportion to the density of states, which in doped crystals missed measurements by more, nearly always falling short, and sometimes had the wrong sign.", "Doping only moves the Fermi level in the static crystal's bands, which is crude at 10²¹ per cm³. Phonon drag and polarons are left out, and whether the crystal can be so doped or so heated isn't calculated."], "caution": "Some of these results are doubtful; see the notes after them.", "values": {"net_doping_per_cm3": [1e+18, 1e+19, 1e+20, 1e+21], "seebeck_coefficient_microvolt_per_K": {"300 K": [-455, -262, -102, -49], "600 K": [-553, -365, -188, -84], "900 K": [-227, -424, -252, -108]}, "seebeck_coefficient_with_scattering_by_density_of_states_microvolt_per_K": {"300 K": [-406, -214, -63, -10], "600 K": [-473, -297, -117, -16], "900 K": [76, -314, -163, -30]}, "seebeck_coefficient_by_axis_microvolt_per_K": {"best conducting": {"300 K": [-456, -263, -103, -49], "600 K": [-555, -367, -189, -82], "900 K": [-242, -425, -252, -103]}, "second": {"300 K": [-454, -260, -100, -50], "600 K": [-552, -364, -187, -91], "900 K": [-224, -427, -257, -122]}, "third": {"300 K": [-449, -255, -94, -29], "600 K": [-532, -349, -169, -57], "900 K": [-74, -386, -224, -84]}}, "conductivity_over_relaxation_time_1e18_per_ohm_m_s": {"300 K": [0.091, 0.91, 8.7, 80], "600 K": [0.088, 0.87, 8.5, 75], "900 K": [0.2, 0.84, 8.0, 69]}, "conductivity_over_relaxation_time_by_axis_1e18_per_ohm_m_s": {"best conducting": {"300 K": [0.18, 1.8, 17, 160], "600 K": [0.17, 1.7, 17, 150], "900 K": [0.39, 1.6, 16, 130]}, "second": {"300 K": [0.083, 0.83, 7.8, 71], "600 K": [0.079, 0.78, 7.6, 69], "900 K": [0.18, 0.76, 7.2, 65]}, "third": {"300 K": [0.014, 0.14, 1.2, 7.6], "600 K": [0.012, 0.12, 1.1, 7.0], "900 K": [0.031, 0.11, 0.97, 6.3]}}, "undoped_seebeck_coefficient_microvolt_per_K": {"300 K": 50, "600 K": 1, "900 K": -12}, "undoped_seebeck_coefficient_with_scattering_by_density_of_states_microvolt_per_K": {"300 K": 578, "600 K": 316, "900 K": 231}, "undoped_seebeck_coefficient_by_axis_microvolt_per_K": {"best conducting": {"300 K": 90, "600 K": -1, "900 K": -28}, "second": {"300 K": -90, "600 K": -22, "900 K": -3}, "third": {"300 K": 227, "600 K": 131, "900 K": 118}}, "undoped_conductivity_over_relaxation_time_1e18_per_ohm_m_s": {"300 K": 1e-05, "600 K": 0.013, "900 K": 0.19}, "undoped_conductivity_over_relaxation_time_by_axis_1e18_per_ohm_m_s": {"best conducting": {"300 K": 2.1e-05, "600 K": 0.025, "900 K": 0.36}, "second": {"300 K": 8.4e-06, "600 K": 0.011, "900 K": 0.17}, "third": {"300 K": 2e-06, "600 K": 0.0023, "900 K": 0.032}}, "undoped_carriers_of_each_sign_per_cm3": {"300 K": 53000000000000.0, "600 K": 6.8e+16, "900 K": 1.1e+18}, "fermi_level_above_the_conduction_band_bottom_eV": {"300 K": [-0.07, -0.01, 0.1, 0.34], "600 K": [-0.2, -0.08, 0.07, 0.33], "900 K": [-0.32, -0.18, 0.02, 0.3]}, "conductivity_mass_in_electron_masses": {"300 K": [0.31, 0.31, 0.32, 0.35], "600 K": [0.32, 0.32, 0.33, 0.37], "900 K": [0.34, 0.34, 0.35, 0.41]}, "seebeck_mass_in_electron_masses": {"300 K": [0.74, 0.75, 0.79, 1.6], "600 K": [0.85, 0.86, 0.93, 1.5], "900 K": [1.0, 1.0, 1.1, 1.3]}, "highest_power_factor_over_relaxation_time_1e10_W_per_m_K2_s": {"300 K": 19, "600 K": 54, "900 K": 84}, "doping_at_that_power_factor_per_cm3": {"300 K": 9e+20, "600 K": 8e+20, "900 K": 7e+20}, "seebeck_coefficient_at_that_power_factor_microvolt_per_K": {"300 K": -52, "600 K": -92, "900 K": -129}, "with_a_coefficient_of_at_least_100_microvolt_per_K": {"highest_power_factor_over_relaxation_time_1e10_W_per_m_K2_s": {"300 K": 9.1, "600 K": 53}, "doping_at_that_power_factor_per_cm3": {"300 K": 8e+19, "600 K": 7e+20}, "seebeck_coefficient_at_that_power_factor_microvolt_per_K": {"300 K": -116, "600 K": -101}}, "gap_of_these_bands_eV": 0.63}, "structure": {"cell": {"a": 12.988, "b": 3.924, "c": 9.194, "beta": 122.1}, "sites": [["Ca", "4i", 0.1129, 0, 0.4014], ["Sb", "4i", 0.305, 0, 0.8567], ["O", "4i", 0.3133, 0, 0.648], ["Se", "2a", 0, 0, 0], ["Se", "4i", 0.3758, 0, 0.3034]], "relaxed_in": "r²SCAN", "starting_structure": "a calculated one, made by putting other elements into a structure from the Materials Project or the Crystallography Open Database and relaxing it with the learned potential PET-OMat"}, "ground_state": {"method": "r²SCAN", "program": "dft", "energy_above_hull_meV_per_atom": 4, "magnetic_order": "none"}, "notes_on_the_results": {"notes": ["The bands are r²SCAN's, corrected by a fit to HSE06's own levels at 41 k-points. Near the edges the fit misses a point that is left out of it by about 2 meV, on average.", "The bands have a gap of 0.63 eV, against a gap of 0.41 eV in r²SCAN with spin–orbit coupling. HSE06 was made self-consistent on a thin k-mesh, which can widen a narrow gap by about 0.05 eV.", "Within 0.3 eV of their bottom, the conduction bands have minima at a point near k = (1, 0.31, 0) (2 valleys), at Γ (one valley, 0.21 eV higher) and at a point near k = (0.37, 0.5, 0.12) (4 valleys, 0.27 eV higher). Here k is in the reciprocal axes of the conventional cell. Valleys with a barrier of under 15 meV between them count as one. Where two bands cross, the interpolation can make the crossing look like a valley.", "The sums count the calculated bands' states within 1.2 eV of the band edges, with BoltzTraP2's limit on the Fermi function's argument (fd._FD_XMAX) set to 60. For the second set, our script finds the mean squared velocity at each energy in bins of 0.005 meV, on up to eight randomly shifted k-meshes.", "BoltzTraP2 interpolated the bands from 605 k-points that symmetry leaves distinct, and misses further points near the edges by about 2 meV. As a check, the sums were repeated with those further points in the interpolation, with other random shifts. That changes the given tables of Seebeck coefficients and conductivities by 2% or less, with a coefficient's size taken as at least 86 μV/K and at most 500.", "The undoped crystal's own electrons and holes change the coefficient by 10 μV/K or more up to 10¹⁹ per cm³ at 900 K, and the second set's often at heavier doping and lower temperature too. Those values hang on the gap, and on giving electrons and holes the same relaxation time.", "The undoped values hang on the gap, and the coefficient above all on the assumption that electrons and holes have the same relaxation time. At 900 K the two sets disagree even in its sign, so the bands alone don't settle it. At 300 and 600 K they hold only for a perfect crystal, since a real one's defects can outnumber so few carriers.", "The values without an axis are for grains of all orientations side by side. In so low a symmetry the axes are the conductivity's principal ones, which are found anew at each doping and temperature. It can conduct under 5% as well along the third as it does at best, so the coefficient there is of little use, and a few carriers of the other sign can set it.", "The highest power factor is sought among the dopings of 10¹⁷ to 10²¹ per cm³ that give the coefficient the carriers' own sign, and leave the Fermi level within 0.5 eV of the gap. At 300 and 600 K its coefficient is under 100 μV/K in size, so the carriers' own conduction of heat would leave a poor thermoelectric.", "The remaining notes are on the crystal's structure and ground state.", "In r²SCAN, a gap as narrow as this crystal's is often half the real one, or less."]}, "run_times": {"this_property": ["r²SCAN+SOC single point with band energies, 10 runs (9 atoms, 108 k-points): from 9 s (bands at 9 k-points) to 34 s (bands at 130 k-points) on 16 vCPUs, summing to 3.4 min.", "Gaussian-process model of a hybrid's correction to the bands, 3 runs: 1 to 2 s each on 4 vCPUs (AMD EPYC), summing to 5 s.", "HSE06+SOC single point with band energies, 2 runs (9 atoms, 24 k-points, light settings): 49 s (bands at 12 k-points) and 59 s (bands at 18 k-points) on 16 vCPUs (Intel Xeon 6975P-C).", "BoltzTraP2, band interpolation and Boltzmann transport, 2 runs (9 atoms, 3 bands): 41 s (605 irreducible k-points) and 47 s (645 irreducible k-points) on 4 vCPUs (AMD EPYC).", "BoltzTraP2, band interpolation and search for valleys (9 atoms, 3 bands, 605 irreducible k-points): 27 s on 4 vCPUs (AMD EPYC).", "Together these used 91 vCPU-minutes."]}}